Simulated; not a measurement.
{"formula": "Tl3Y2CrS6", "space_group": "C2/m", "property": "relaxed structure and formation energy", "method": {"name": "r²SCAN", "program": "our DFT code", "known_error": "On compounds other than oxides and halides in our tests, it missed measured formation enthalpies by 0.06 eV per atom and volumes by 1.6% on average. Its competing phases and elements may have used any of our builds. Put on one zero, their energies agreed within 0.13 meV per atom in nine of ten, but about one magnetic run in fifty ended in another state."}, "notes": ["A learned potential took the relaxation's first steps, and DFT finished it. No distortion of lower symmetry was looked for, except any that an order of spins or orbitals brings, so the crystal may be unstable against one.", "The values with spin–orbit coupling rest on a further run, with no atom moved and the spins started along c. All the others leave it out. In our tests on six compounds, our DFT code and VASP differed by 0.01 eV per atom on average in the coupling's effect on the formation energy.", "The hull is built from a list of measured and predicted phases of these elements, in the same method. Most of those were relaxed by a learned potential and then loosely by DFT, which in a few left the potential's cell as it was.", "In our tests the cohesive energies of 22 transition metals missed by 0.4 eV per atom on average, and a compound carries its elements' errors in proportion.", "Without spin–orbit coupling, which lowers free atoms of Tl, Pb, Bi and Po, the cohesive energy is too high.", "A label such as Tl1 counts that element's sites, in the structure's order.", "Our list of phases has no other structure of this formula, so none was compared.", "Its gap is called direct or indirect in the zone of the magnetic cell, which is twice as large as the crystal's primitive cell and folds its bands.", "r²SCAN can choose the wrong magnetic order, or give one to a crystal that really has none."], "caution": "Some of these results are doubtful; see the notes after them.", "structure": {"cell": {"a": 6.73, "b": 11.636, "c": 7.79, "beta": 106.61}, "sites": [["Tl", "2a", 0, 0, 0], ["Tl", "4g", 0, 0.3271, 0], ["Y", "4h", 0, 0.1665, 0.5], ["Cr", "2d", 0, 0.5, 0.5], ["S", "4i", 0.2588, 0, 0.6965], ["S", "8j", 0.2154, 0.3474, 0.688]], "relaxed_in": "r²SCAN", "before_relaxation": {"source": "a calculated one from the Alexandria database", "space_group": "C2/m", "cell": {"a": 6.743, "b": 11.668, "c": 7.813, "beta": 106.63}, "sites": [["Tl", "2a", 0, 0, 0], ["Tl", "4g", 0, 0.3262, 0], ["Y", "4h", 0, 0.1664, 0.5], ["Cr", "2d", 0, 0.5, 0.5], ["S", "4i", 0.26, 0, 0.6962], ["S", "8j", 0.2148, 0.3479, 0.6878]]}}, "values": {"formation_energy_eV_per_atom": -1.39, "energy_above_hull_meV_per_atom": 51, "cohesive_energy_eV_per_atom": 4.37, "band_gap_eV": 0.89, "gap_is_direct": false, "least_direct_gap_eV": 1.15, "density_g_per_cm3": 5.88, "volume_Å3_per_atom": 24.36, "magnetic_order": "antiferromagnetic", "kind_of_order_is_decided_in_this_method": true, "net_moment_μB_per_formula_unit": 0.0, "formation_energy_with_spin_orbit_eV_per_atom": -1.353, "band_gap_with_spin_orbit_eV": 0.83, "dimensions_of_bonding": 3, "is_polar": false, "nearest_neighbours_Å": {"Cr–S": 2.49, "Y–S": 2.73, "Tl–S": 3.17}, "neighbours": {"Tl1": "6 S (4 at 3.17 and 2 at 3.31 Å)", "Tl2": "6 S (2 at 3.17, 2 at 3.18 and 2 at 3.32 Å)", "Y": "6 S (4 at 2.73 and 2 at 2.76 Å) [YS₆ octahedron, angles 79 to 96°]", "Cr": "6 S (4 at 2.49 and 2 at 2.53 Å) [CrS₆ octahedron]", "S1": "1 Cr at 2.53 Å, 2 Y at 2.76 Å and 3 Tl (2 at 3.17 and 1 at 3.31 Å)", "S2": "1 Cr at 2.49 Å, 2 Y at 2.73 Å and 3 Tl (1 at 3.17, 1 at 3.18 and 1 at 3.32 Å)"}, "shortest_distances_of_other_pairs_Å": {"Tl–Tl": 3.81, "Y–Y": 3.87, "Y–Cr": 3.88}, "lowest_mixture_of_other_formulas": [{"formula": "TlYS2", "space_group": "R-3m", "share_of_atoms": 0.556, "formation_energy_eV_per_atom": -1.732, "structure_is_from": "the Materials Project"}, {"formula": "TlCr3S5", "space_group": "C2/m", "share_of_atoms": 0.25, "formation_energy_eV_per_atom": -0.988, "structure_is_from": "the Materials Project"}, {"formula": "Tl3YS3", "space_group": "P2_1/m", "share_of_atoms": 0.194, "formation_energy_eV_per_atom": -1.19, "structure_is_from": "Alexandria"}], "energy_above_that_mixture_meV_per_atom": 51}, "notes_on_the_results": {"notes": ["Through its 6 S, each Tl shares edges with 6 Tl, 4 Y and 2 Cr, and corners with 4 Y and 2 Cr. Through its 6 S, Y shares edges with 6 Tl, 3 Y and 3 Cr, and corners with 6 Tl. Through its 6 S, Cr shares edges with 6 Tl and 6 Y, and corners with 6 Tl.", "The formation energy is relative to hcp Tl, hcp Y (ferromagnetic in r²SCAN, unlike the real metal; the moments lower that metal by about 40 meV per Y atom), antiferromagnetic bcc Cr and orthorhombic S₈.", "Without a U, the gap in r²SCAN of a compound with moments on an open d shell can be several times too narrow."]}, "run_times": {"relaxation_and_ground_state": ["The learned potential PET-OMat, first guess at the structure, which DFT may not use (12 atoms): 8 s on 4 vCPUs (Intel Xeon).", "Our DFT code, r²SCAN single point, 8 runs: from 13 s (12 atoms, 32 k-points, light settings) to 27 s (24 atoms, 16 k-points, spin-polarised, light settings) on 4 vCPUs (Intel Xeon), summing to 2.4 min.", "Our DFT code, r²SCAN single point, 4 runs (24 atoms, spin-polarised, light settings): from 4 s to 16 s (both of those: 18 k-points) on 16 vCPUs, summing to 45 s.", "Our DFT code, r²SCAN relaxation, 4 runs (spin-polarised): from 6 s (12 atoms, 32 k-points, 6 steps) to 25 s (12 atoms, 160 k-points, 3 steps) on 16 vCPUs, summing to 77 s.", "Our DFT code, r²SCAN single point with band energies, 4 runs (24 atoms, spin-polarised): from 9 s (30 k-points, bands at 13 k-points) to 73 s (80 k-points, bands at 78 k-points) on 16 vCPUs, summing to 2.6 min.", "Our DFT code, r²SCAN+SOC single point with band energies (24 atoms, 30 k-points, bands at 13 k-points): 56 s on 16 vCPUs (Intel Xeon).", "Together these used 99 vCPU-minutes."]}}